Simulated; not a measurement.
{"formula": "Ca3PCl3", "space_group": "Pm-3m", "property": "lattice thermal conductivity", "of": {"temperature_K": 300}, "method": {"name": "the phonons' Boltzmann equation with three-phonon, four-phonon and isotope scattering, and wave-like tunnelling between branches, on forces from r²SCAN+rVV10", "program": "The DFT code, phono3py 4.13 and FourPhonon 1.3, with our own scripts for the force constants", "known_error": "In our test of r²SCAN near 300 K on 44 crystals that are bonded in three dimensions, it lay typically 13% above single crystals' measured values and 50% above polycrystals', and one in ten was off by a factor of 2."}, "notes": ["The conductivity is a mean over directions, for the perfect lattice as it is at 0 K, whether or not that survives to this temperature.", "The force constants were fitted to the forces in 70 randomly displaced supercells, with Born charges found by perturbation theory with r²SCAN.", "The strongest bonds set the cubic forces' share, which says little of a loosely held atom.", "The carriers' medians are weighted by the heat that each mode carries, and that of the free path needn't be the product of the other two. These medians follow whichever modes still carry the heat, so more scattering can raise them.", "Branches are counted from the lowest at each wavevector.", "The phonons' mesh has 1,331 wavevectors, and a listed mode's share of the heat is that of all its equivalent wavevectors together. The modes nearest Γ also stand for the longer waves that the mesh misses, so their shares, and those of the lowest frequencies, depend on the mesh. The four-phonon rates are sampled at random, so the lifetime and share of a mode that is scattered mostly that way can be far off.", "Tunnelling between branches is in the conductivity, and is left out of the shares of the heat and of the medians.", "Wavevectors q are in the reciprocal axes of the conventional cell.", "The remaining notes are on the crystal's structure and ground state.", "The gap in r²SCAN+rVV10 is typically 20 to 30% too narrow, by our tests."], "caution": "The crystal's structure or ground state is in some doubt; see the notes after the results.", "values": {"conductivity_W_per_m_K": 4.6, "isotopically_pure_conductivity_W_per_m_K": 4.7, "conductivity_in_100_nm_grains_W_per_m_K": 3.2, "frequency_below_which_heat_is_carried_in_100_nm_grains_cm-1": {"50%": 119, "90%": 230}, "percent_of_heat_by_the_lowest_three_branches_in_100_nm_grains": 27, "lattice_thermal_diffusivity_mm2_per_s": 3.1, "isochoric_heat_capacity_MJ_per_m3_K": 1.5, "heat_carriers": {"median_free_path_nm": 10, "median_speed_km_per_s": 3.0, "median_lifetime_ps": 4.6, "percent_of_heat_capacity_that_carries_half_the_heat": 3.2}, "frequency_below_which_heat_is_carried_cm-1": {"50%": 85, "90%": 190}, "percent_of_heat_by_frequency_cm-1": {"0 to 25": 23, "25 to 50": 17, "50 to 75": 5, "75 to 100": 11, "100 to 125": 9, "125 to 150": 9, "150 to 175": 12, "175 to 200": 4, "200 to 225": 2, "225 to 250": 3, "over 250": 4}, "percent_of_heat_by_branch": {"1": 26, "2": 14, "3": 7, "4": 5, "5": 7, "6": 2, "7 to 21": 39}, "modes_that_carry_the_most_heat": [{"branch": 2, "at": "q = (1/11, 0, 0)", "equivalent_wavevectors": 6, "frequency_cm-1": 16, "speed_km_per_s": 3.0, "lifetime_ps": 220, "percent_of_heat": 8.2}, {"branch": 1, "at": "q = (1/11, 0, 0)", "equivalent_wavevectors": 6, "frequency_cm-1": 16, "speed_km_per_s": 3.0, "lifetime_ps": 220, "percent_of_heat": 8.2}, {"branch": 1, "at": "q = (1/11, 1/11, 0)", "equivalent_wavevectors": 12, "frequency_cm-1": 23, "speed_km_per_s": 3.0, "lifetime_ps": 110, "percent_of_heat": 6.9}, {"branch": 1, "at": "q = (2/11, 1/11, 0)", "equivalent_wavevectors": 24, "frequency_cm-1": 35, "speed_km_per_s": 2.7, "lifetime_ps": 49, "percent_of_heat": 4.1}, {"branch": 3, "at": "q = (1/11, 1/11, 0)", "equivalent_wavevectors": 12, "frequency_cm-1": 43, "speed_km_per_s": 4.9, "lifetime_ps": 11, "percent_of_heat": 2.0}, {"branch": 5, "at": "q = (5/11, 2/11, 1/11)", "equivalent_wavevectors": 48, "frequency_cm-1": 103, "speed_km_per_s": 4.6, "lifetime_ps": 3.5, "percent_of_heat": 1.5}, {"branch": 3, "at": "q = (1/11, 0, 0)", "equivalent_wavevectors": 6, "frequency_cm-1": 35, "speed_km_per_s": 6.1, "lifetime_ps": 8.3, "percent_of_heat": 1.3}, {"branch": 5, "at": "q = (5/11, 1/11, 1/11)", "equivalent_wavevectors": 24, "frequency_cm-1": 83, "speed_km_per_s": 3.9, "lifetime_ps": 7.8, "percent_of_heat": 1.2}], "heat_capacity_weighted_anharmonic_linewidth_percent_of_frequency": 2.2, "that_linewidth_without_four_phonon_scattering_percent": 1.1, "cubic_forces_at_classical_thermal_displacements_percent_of_harmonic": 18, "four_phonon_percent_of_heat_carrying_phonons_scattering": 25, "tunnelling_percent_of_conductivity": 5}, "structure": {"cell": {"a": 5.655}, "sites": [["Ca", "3c", 0, 0.5, 0.5], ["P", "1b", 0.5, 0.5, 0.5], ["Cl", "3d", 0.5, 0, 0]], "relaxed_in": "r²SCAN+rVV10", "starting_structure": "a measured one from the Crystallography Open Database"}, "ground_state": {"method": "r²SCAN+rVV10", "program": "dft", "energy_above_hull_meV_per_atom": 0, "magnetic_order": "none"}, "notes_on_the_results": {"notes": ["The conductivity would be 43% higher without four-phonon scattering, and 1% lower in the relaxation-time approximation.", "Our own correction for the longest sound waves, which phono3py's mesh samples poorly, gives 11% of the conductivity.", "The grains' walls are taken to scatter every phonon. The conductivity in grains includes 0.22 W/(m K) of tunnelling, which was calculated again with the walls' scattering added to the modes' widths.", "Tunnelling isn't calculated again for the mean values without four-phonon scattering and with one isotope of each element, but is held at 0.22 W/(m K).", "By the fitted force constants, the lowest optical mode at Γ is 72 cm⁻¹, with 86% of its kinetic energy on Cl; and the lowest mode of the waves that double the cell, at M, is 51 cm⁻¹, with 100% of its kinetic energy on Cl. A mode can be low because its atoms are heavy, so these shares needn't show which atom is held most loosely.", "A separate calculation of its harmonic spectrum, by frozen waves, found no imaginary mode at its own wavevectors.", "The remaining notes are on the crystal's structure and ground state.", "Learned potentials relaxed some other structures of this formula and put them higher, and DFT didn't calculate them, so one may still be lower."]}, "run_times": {"this_property": ["Drawing of randomly displaced supercells: 1 s on 4 vCPUs (AMD EPYC).", "r²SCAN+rVV10 single point, 46 runs: from 11 s (21 atoms, 6 k-points) to 28 s (28 atoms, 2×2×2 k-mesh) on 4 vCPUs (AMD EPYC), summing to 13 min.", "r²SCAN+rVV10 single point, 28 runs: from 5 s (28 atoms, 12 k-points) to 14 s (35 atoms, 12 k-points) on 16 vCPUs, summing to 4.3 min.", "r²SCAN DFPT permittivity and Born charges with their ground state (7 atoms, 5×5×5 k-mesh, further k-points of its own for the field's response): 22 s on 4 vCPUs (AMD EPYC).", "phono3py and FourPhonon, phonon Boltzmann transport with three-phonon scattering and randomly sampled four-phonon processes, after a fit of force constants to given forces (7 atoms, 1,331 three-phonon q-points): 60 s on 16 vCPUs (Intel Xeon).", "Together these used 2.3 vCPU-hours."]}}